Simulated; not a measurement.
{"formula": "C4H6S4", "space_group": "P2_1/c", "property": "electric field gradients and quadrupole couplings", "method": {"name": "r²SCAN+rVV10", "program": "dft", "known_error": "In our tests on 74 crystals, 83 quadrupole couplings of various elements lay typically 10% from the measured ones, and within 25% four times in five, though small ones can be far off."}, "notes": ["The gradients are for atoms at rest. Vzz is the tensor's principal value of largest size. A coupling is the size of eQVzz/h, for the isotope's tabulated quadrupole moment Q (Stone, IAEA, INDC(NDS)-0833, 2021). A site's number counts its element's sites in the structure's order.", "Our tests had no ²H. Where water or a CH₃, NH₃ or NH₄ group turns, a measured coupling is an average, and can be far smaller."], "caution": "The crystal's structure or ground state is in some doubt; see the notes after the results.", "structure": {"cell": {"a": 3.839, "b": 11.482, "c": 8.026, "beta": 98.48}, "sites": [["C", "4e", 0.0463, 0.1251, 0.1472], ["C", "4e", 0.419, 0.0061, 0.4096], ["H", "4e", 0.0979, 0.7058, 0.386], ["H", "4e", 0.1273, 0.5498, 0.3741], ["H", "4e", 0.2611, 0.1167, 0.073], ["S", "4e", 0.212, 0.1383, 0.3668], ["S", "4e", 0.4402, 0.5988, 0.7712]], "relaxed_in": "r²SCAN+rVV10", "starting_structure": "a measured one from the Crystallography Open Database"}, "values": {"sites": {"C1": {"Vzz_1e21_V_per_m2": 2.76, "asymmetry": 0.09}, "C2": {"Vzz_1e21_V_per_m2": 2.82, "asymmetry": 0.43}, "H1": {"Vzz_1e21_V_per_m2": 2.73, "asymmetry": 0.04, "isotope": "2H", "quadrupole_coupling_size_MHz": 0.189, "highest_NQR_line_MHz": 0.144}, "H2": {"Vzz_1e21_V_per_m2": 2.75, "asymmetry": 0.03, "isotope": "2H", "quadrupole_coupling_size_MHz": 0.19, "highest_NQR_line_MHz": 0.144}, "H3": {"Vzz_1e21_V_per_m2": 2.8, "asymmetry": 0.04, "isotope": "2H", "quadrupole_coupling_size_MHz": 0.193, "highest_NQR_line_MHz": 0.147}, "S1": {"Vzz_1e21_V_per_m2": 16.3, "asymmetry": 0.73, "Vzz_axis": "at 37° to its shortest bond (to C)", "isotope": "33S", "quadrupole_coupling_size_MHz": 27.3, "highest_NQR_line_MHz": 14.8}, "S2": {"Vzz_1e21_V_per_m2": -22.0, "asymmetry": 0.27, "Vzz_axis": "at 88° to its shortest bond (to C)", "isotope": "33S", "quadrupole_coupling_size_MHz": 36.8, "highest_NQR_line_MHz": 18.6}}}, "ground_state": {"method": "r²SCAN+rVV10", "program": "dft", "energy_above_hull_meV_per_atom": 152, "magnetic_order": "none"}, "notes_on_the_results": {"notes": ["By Löwdin's projections, S1's p orbital along the axis of Vzz holds 0.96 electrons, and the two across it 1.49 each on average; S2's p orbital along the axis of Vzz holds 1.82 electrons, and the two across it 1.23 each on average. These counts move charge from anions to cations, so they compare only between sites with like neighbours, and to about 0.03 electron. In our tests such counts followed large changes of a gradient, but not always those of about 10%.", "The remaining notes are on the crystal's structure and ground state.", "Its volume ends 7% smaller than in the measured structure from which it began. The calculation leaves out thermal and zero-point expansion.", "In our tests on crystals of molecules, so narrow a gap in r²SCAN+rVV10 was typically 25 to 40% narrower than HSE06's, which may itself be too narrow."]}, "run_times": {"this_property": ["r²SCAN+rVV10 single point with electric field gradients (28 atoms, 120 k-points): 9 s on 16 vCPUs (AMD EPYC).", "r²SCAN+rVV10 single point (28 atoms, 120 k-points): 12 s on 16 vCPUs (AMD EPYC).", "Together these used 5.6 vCPU-minutes."]}}